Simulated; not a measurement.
{"series": "the O vacancy in a stack of SiO₂ on strained Si₀.₇₅Ge₀.₂₅(001), by its depth at interface 1, strained Si₀.₇₅Ge₀.₂₅(001) under SiO₂", "what_changes": "its depth, and with it the local bonds and strain, and the potential of any built-in field, which in a glass is an accident of this small cell", "about": "These values are gathered from the members' own records, and the series may have further members that aren't given here. A pair of members is compared in the methods that have both. The methods disagree on it if two put it in opposite orders, each by more than any stated margin, and it's otherwise too close to tell if one is within that margin. Signs are counted likewise. A percentage is null where the mean size is within the margin. Agreement between methods doesn't show that they're right.", "quantities": [{"quantity": "the formation energy of charge 0, in eV, with atoms exchanged with their elements", "methods_and_checks": ["Plane-wave PAW DFT, with waves that fade out about a cutoff of 510 eV and end at 561, the one k-point (¼, ¼, ¼) and 0.01 eV of Gaussian smearing. The meta-GGA r²SCAN and the screened hybrid HSE06 each relaxed all the atoms, at a fixed lattice. Each cell is a periodic stack of 200 to 350 atoms or so, and a charge's images are corrected for in a model of layered dielectrics. Each charge has the lowest form that a search found near that site with the charge kept at the defect. Where a level lies outside the stack's gap, one of its charges is only metastable, and may lie several eV over a form that gives its carrier to the bands. A layer's band edges are calculated apart, in the same functional on a k-mesh, and lined up by the potential at its inner atoms. They are the bulk material's, and lack a thin layer's confinement, though a monolayer's are those of the lone sheet. A crystal's have r²SCAN's shift from spin–orbit coupling, which nothing else has, and a glass's lie in the tails of its bands. Against 10 measured levels of dangling bonds at Si and SiC under SiO₂, HSE06 was 0.58 eV off on average (28% of the gap). That failed our check, as it did no better between like cases than predicting no change. On Si its +1/0 levels were on average 0.31 eV too low (28%), and its 0/−1 levels 0.13 eV too high (12%). On SiC those of a C adatom over a second-layer C, which may not be the measured centre, were 2.01 eV too high (62%). Against 46 measured levels of main-group defects in bulk crystals, placed in the middle of such stacks' channels, HSE06 gave a value for 43, and was 0.13 eV off on average (7% of the gap). That missed our marks, but beat predicting no change between like cases. Against 24 measured levels of transition metals placed likewise, HSE06 was 0.18 eV off on average (13% of the gap). That passed our check. Against 9 measured levels in insulators, which are less surely assigned, HSE06 gave a value for 7, and was 0.54 eV off on average (8% of the insulator's calculated gap), mostly too low. That missed our marks, but beat predicting no change between like cases. Against 36 measured valence offsets at insulators, HSE06 was 0.73 eV off on average (36% of their size), mostly too low. That missed our marks, but beat predicting no change between like cases. HSE06's isotropic hyperfine couplings were a median of 22% from 9 measured ones. That missed our marks, but beat predicting no change between like cases. On SiO₂ on strained Si₀.₇₅Ge₀.₂₅(001): The disorder of so small a cell leaves a built-in field of about 0.5 V/nm in the film, in HSE06, which shifts its levels with depth. The alloy's order has two planes of pure Si and two of half Ge in turn, which a trend with depth will follow. The three planes beside interface 2 have no Ge."], "members": [{"member": "0.3 Å into the Si₀.₇₅Ge₀.₂₅ from interface 1, strained Si₀.₇₅Ge₀.₂₅(001) under SiO₂ (at O208, which was bonded to two Si)", "HSE06": 4.99, "HISS": 5.4, "r²SCAN": 5.16}, {"member": "0.4 Å into the amorphous SiO₂ from interface 1, strained Si₀.₇₅Ge₀.₂₅(001) under SiO₂ (at O203, which was bonded to two Si)", "HSE06": 4.83, "HISS": 5.25, "r²SCAN": 5.04}, {"member": "1.8 Å into the amorphous SiO₂ from interface 1, strained Si₀.₇₅Ge₀.₂₅(001) under SiO₂ (at O200, which was bonded to two Si)", "HSE06": 5.16, "HISS": 5.62, "r²SCAN": 5.3}, {"member": "2.7 Å into the amorphous SiO₂ from interface 1, strained Si₀.₇₅Ge₀.₂₅(001) under SiO₂ (at O204, which was bonded to two Si)", "note": "A cell of twice the area moves HSE06's energy of charge +2 by +0.18 eV, so the values aren't converged to better than that.", "HSE06": 5.46, "HISS": 5.9, "r²SCAN": 5.61}, {"member": "4.2 Å into the amorphous SiO₂ from interface 1, strained Si₀.₇₅Ge₀.₂₅(001) under SiO₂ (at O198, which was bonded to two Si)", "HSE06": 5.37, "HISS": 5.8, "r²SCAN": 5.52}, {"member": "5.6 Å into the amorphous SiO₂ from interface 1, strained Si₀.₇₅Ge₀.₂₅(001) under SiO₂ (at O153, which was bonded to two Si)", "HSE06": 5.85, "HISS": 6.4, "r²SCAN": 5.97}], "agreement": {"margin": 0.05, "all methods": {"on_each_member's_sign": {"agree": 6, "disagree": 0}, "on_each_pair's_order": {"agree": 15, "disagree": 0}}, "HISS against HSE06": {"on_each_member's_sign": {"agree": 6, "disagree": 0}, "on_each_pair's_order": {"agree": 15, "disagree": 0}, "mean_difference": 0.452, "mean_absolute_difference_as_percent_of_the_mean_size": 8.6, "mean_absolute_difference_in_changes_between_members_as_percent_of_their_mean_size": 12.4}, "r²SCAN against HSE06": {"on_each_member's_sign": {"agree": 6, "disagree": 0}, "on_each_pair's_order": {"agree": 15, "disagree": 0}, "mean_difference": 0.157, "mean_absolute_difference_as_percent_of_the_mean_size": 3.0, "mean_absolute_difference_in_changes_between_members_as_percent_of_their_mean_size": 8.0}}}, {"quantity": "the level +2/+1, in eV over the valence edge of Si₀.₇₅Ge₀.₂₅", "methods_and_checks": ["Plane-wave PAW DFT, with waves that fade out about a cutoff of 510 eV and end at 561, the one k-point (¼, ¼, ¼) and 0.01 eV of Gaussian smearing. The meta-GGA r²SCAN and the screened hybrid HSE06 each relaxed all the atoms, at a fixed lattice. Each cell is a periodic stack of 200 to 350 atoms or so, and a charge's images are corrected for in a model of layered dielectrics. Each charge has the lowest form that a search found near that site with the charge kept at the defect. Where a level lies outside the stack's gap, one of its charges is only metastable, and may lie several eV over a form that gives its carrier to the bands. A layer's band edges are calculated apart, in the same functional on a k-mesh, and lined up by the potential at its inner atoms. They are the bulk material's, and lack a thin layer's confinement, though a monolayer's are those of the lone sheet. A crystal's have r²SCAN's shift from spin–orbit coupling, which nothing else has, and a glass's lie in the tails of its bands. Against 10 measured levels of dangling bonds at Si and SiC under SiO₂, HSE06 was 0.58 eV off on average (28% of the gap). That failed our check, as it did no better between like cases than predicting no change. On Si its +1/0 levels were on average 0.31 eV too low (28%), and its 0/−1 levels 0.13 eV too high (12%). On SiC those of a C adatom over a second-layer C, which may not be the measured centre, were 2.01 eV too high (62%). Against 46 measured levels of main-group defects in bulk crystals, placed in the middle of such stacks' channels, HSE06 gave a value for 43, and was 0.13 eV off on average (7% of the gap). That missed our marks, but beat predicting no change between like cases. Against 24 measured levels of transition metals placed likewise, HSE06 was 0.18 eV off on average (13% of the gap). That passed our check. Against 9 measured levels in insulators, which are less surely assigned, HSE06 gave a value for 7, and was 0.54 eV off on average (8% of the insulator's calculated gap), mostly too low. That missed our marks, but beat predicting no change between like cases. Against 36 measured valence offsets at insulators, HSE06 was 0.73 eV off on average (36% of their size), mostly too low. That missed our marks, but beat predicting no change between like cases. HSE06's isotropic hyperfine couplings were a median of 22% from 9 measured ones. That missed our marks, but beat predicting no change between like cases. On SiO₂ on strained Si₀.₇₅Ge₀.₂₅(001): The disorder of so small a cell leaves a built-in field of about 0.5 V/nm in the film, in HSE06, which shifts its levels with depth. The alloy's order has two planes of pure Si and two of half Ge in turn, which a trend with depth will follow. The three planes beside interface 2 have no Ge."], "members": [{"member": "0.4 Å into the amorphous SiO₂ from interface 1, strained Si₀.₇₅Ge₀.₂₅(001) under SiO₂ (at O203, which was bonded to two Si)", "note": "In HSE06 these two charges are never the lowest together.", "HSE06": -0.03, "HISS": 0.07}, {"member": "2.7 Å into the amorphous SiO₂ from interface 1, strained Si₀.₇₅Ge₀.₂₅(001) under SiO₂ (at O204, which was bonded to two Si)", "note": "In HSE06 these two charges are never the lowest together. A cell of twice the area moves HSE06's energy of charge +2 by +0.18 eV, so the values aren't converged to better than that.", "HSE06": -0.55, "HISS": -0.45, "TASK": -0.97, "r²SCAN": -0.83}]}, {"quantity": "the level +2/0, in eV over the valence edge of Si₀.₇₅Ge₀.₂₅", "methods_and_checks": ["Plane-wave PAW DFT, with waves that fade out about a cutoff of 510 eV and end at 561, the one k-point (¼, ¼, ¼) and 0.01 eV of Gaussian smearing. The meta-GGA r²SCAN and the screened hybrid HSE06 each relaxed all the atoms, at a fixed lattice. Each cell is a periodic stack of 200 to 350 atoms or so, and a charge's images are corrected for in a model of layered dielectrics. Each charge has the lowest form that a search found near that site with the charge kept at the defect. Where a level lies outside the stack's gap, one of its charges is only metastable, and may lie several eV over a form that gives its carrier to the bands. A layer's band edges are calculated apart, in the same functional on a k-mesh, and lined up by the potential at its inner atoms. They are the bulk material's, and lack a thin layer's confinement, though a monolayer's are those of the lone sheet. A crystal's have r²SCAN's shift from spin–orbit coupling, which nothing else has, and a glass's lie in the tails of its bands. Against 10 measured levels of dangling bonds at Si and SiC under SiO₂, HSE06 was 0.58 eV off on average (28% of the gap). That failed our check, as it did no better between like cases than predicting no change. On Si its +1/0 levels were on average 0.31 eV too low (28%), and its 0/−1 levels 0.13 eV too high (12%). On SiC those of a C adatom over a second-layer C, which may not be the measured centre, were 2.01 eV too high (62%). Against 46 measured levels of main-group defects in bulk crystals, placed in the middle of such stacks' channels, HSE06 gave a value for 43, and was 0.13 eV off on average (7% of the gap). That missed our marks, but beat predicting no change between like cases. Against 24 measured levels of transition metals placed likewise, HSE06 was 0.18 eV off on average (13% of the gap). That passed our check. Against 9 measured levels in insulators, which are less surely assigned, HSE06 gave a value for 7, and was 0.54 eV off on average (8% of the insulator's calculated gap), mostly too low. That missed our marks, but beat predicting no change between like cases. Against 36 measured valence offsets at insulators, HSE06 was 0.73 eV off on average (36% of their size), mostly too low. That missed our marks, but beat predicting no change between like cases. HSE06's isotropic hyperfine couplings were a median of 22% from 9 measured ones. That missed our marks, but beat predicting no change between like cases. On SiO₂ on strained Si₀.₇₅Ge₀.₂₅(001): The disorder of so small a cell leaves a built-in field of about 0.5 V/nm in the film, in HSE06, which shifts its levels with depth. The alloy's order has two planes of pure Si and two of half Ge in turn, which a trend with depth will follow. The three planes beside interface 2 have no Ge."], "members": [{"member": "0.4 Å into the amorphous SiO₂ from interface 1, strained Si₀.₇₅Ge₀.₂₅(001) under SiO₂ (at O203, which was bonded to two Si)", "HSE06": -1.4, "HISS": -1.27, "TASK": -1.77, "r²SCAN": -1.59}, {"member": "2.7 Å into the amorphous SiO₂ from interface 1, strained Si₀.₇₅Ge₀.₂₅(001) under SiO₂ (at O204, which was bonded to two Si)", "note": "A cell of twice the area moves HSE06's energy of charge +2 by +0.18 eV, so the values aren't converged to better than that.", "HSE06": -1.79, "HISS": -1.75, "TASK": -2.19, "r²SCAN": -1.96}], "agreement": {"margin": 0.05, "HISS against HSE06": {"on_each_member's_sign": {"agree": 2, "disagree": 0}, "on_each_pair's_order": {"agree": 1, "disagree": 0}, "mean_difference": 0.085, "mean_absolute_difference_as_percent_of_the_mean_size": 5.3, "mean_absolute_difference_in_changes_between_members_as_percent_of_their_mean_size": 23.1}, "TASK against HSE06": {"on_each_member's_sign": {"agree": 2, "disagree": 0}, "on_each_pair's_order": {"agree": 1, "disagree": 0}, "mean_difference": -0.385, "mean_absolute_difference_as_percent_of_the_mean_size": 24.1, "mean_absolute_difference_in_changes_between_members_as_percent_of_their_mean_size": 7.7}, "r²SCAN against HSE06": {"on_each_member's_sign": {"agree": 2, "disagree": 0}, "on_each_pair's_order": {"agree": 1, "disagree": 0}, "mean_difference": -0.18, "mean_absolute_difference_as_percent_of_the_mean_size": 11.3, "mean_absolute_difference_in_changes_between_members_as_percent_of_their_mean_size": 5.1}}}, {"quantity": "the level +1/0, in eV over the valence edge of Si₀.₇₅Ge₀.₂₅", "methods_and_checks": ["Plane-wave PAW DFT, with waves that fade out about a cutoff of 510 eV and end at 561, the one k-point (¼, ¼, ¼) and 0.01 eV of Gaussian smearing. The meta-GGA r²SCAN and the screened hybrid HSE06 each relaxed all the atoms, at a fixed lattice. Each cell is a periodic stack of 200 to 350 atoms or so, and a charge's images are corrected for in a model of layered dielectrics. Each charge has the lowest form that a search found near that site with the charge kept at the defect. Where a level lies outside the stack's gap, one of its charges is only metastable, and may lie several eV over a form that gives its carrier to the bands. A layer's band edges are calculated apart, in the same functional on a k-mesh, and lined up by the potential at its inner atoms. They are the bulk material's, and lack a thin layer's confinement, though a monolayer's are those of the lone sheet. A crystal's have r²SCAN's shift from spin–orbit coupling, which nothing else has, and a glass's lie in the tails of its bands. Against 10 measured levels of dangling bonds at Si and SiC under SiO₂, HSE06 was 0.58 eV off on average (28% of the gap). That failed our check, as it did no better between like cases than predicting no change. On Si its +1/0 levels were on average 0.31 eV too low (28%), and its 0/−1 levels 0.13 eV too high (12%). On SiC those of a C adatom over a second-layer C, which may not be the measured centre, were 2.01 eV too high (62%). Against 46 measured levels of main-group defects in bulk crystals, placed in the middle of such stacks' channels, HSE06 gave a value for 43, and was 0.13 eV off on average (7% of the gap). That missed our marks, but beat predicting no change between like cases. Against 24 measured levels of transition metals placed likewise, HSE06 was 0.18 eV off on average (13% of the gap). That passed our check. Against 9 measured levels in insulators, which are less surely assigned, HSE06 gave a value for 7, and was 0.54 eV off on average (8% of the insulator's calculated gap), mostly too low. That missed our marks, but beat predicting no change between like cases. Against 36 measured valence offsets at insulators, HSE06 was 0.73 eV off on average (36% of their size), mostly too low. That missed our marks, but beat predicting no change between like cases. HSE06's isotropic hyperfine couplings were a median of 22% from 9 measured ones. That missed our marks, but beat predicting no change between like cases. On SiO₂ on strained Si₀.₇₅Ge₀.₂₅(001): The disorder of so small a cell leaves a built-in field of about 0.5 V/nm in the film, in HSE06, which shifts its levels with depth. The alloy's order has two planes of pure Si and two of half Ge in turn, which a trend with depth will follow. The three planes beside interface 2 have no Ge."], "members": [{"member": "0.4 Å into the amorphous SiO₂ from interface 1, strained Si₀.₇₅Ge₀.₂₅(001) under SiO₂ (at O203, which was bonded to two Si)", "note": "In HSE06 these two charges are never the lowest together."}, {"member": "2.7 Å into the amorphous SiO₂ from interface 1, strained Si₀.₇₅Ge₀.₂₅(001) under SiO₂ (at O204, which was bonded to two Si)", "note": "In HSE06 these two charges are never the lowest together. A cell of twice the area moves HSE06's energy of charge +2 by +0.18 eV, so the values aren't converged to better than that.", "HSE06": -3.02, "HISS": -3.06, "TASK": -3.4, "r²SCAN": -3.08}]}, {"quantity": "the formation energy of charge +2, in eV, with atoms exchanged with their elements and the Fermi level at the valence edge of Si₀.₇₅Ge₀.₂₅", "methods_and_checks": ["Plane-wave PAW DFT, with waves that fade out about a cutoff of 510 eV and end at 561, the one k-point (¼, ¼, ¼) and 0.01 eV of Gaussian smearing. The meta-GGA r²SCAN and the screened hybrid HSE06 each relaxed all the atoms, at a fixed lattice. Each cell is a periodic stack of 200 to 350 atoms or so, and a charge's images are corrected for in a model of layered dielectrics. Each charge has the lowest form that a search found near that site with the charge kept at the defect. Where a level lies outside the stack's gap, one of its charges is only metastable, and may lie several eV over a form that gives its carrier to the bands. A layer's band edges are calculated apart, in the same functional on a k-mesh, and lined up by the potential at its inner atoms. They are the bulk material's, and lack a thin layer's confinement, though a monolayer's are those of the lone sheet. A crystal's have r²SCAN's shift from spin–orbit coupling, which nothing else has, and a glass's lie in the tails of its bands. Against 10 measured levels of dangling bonds at Si and SiC under SiO₂, HSE06 was 0.58 eV off on average (28% of the gap). That failed our check, as it did no better between like cases than predicting no change. On Si its +1/0 levels were on average 0.31 eV too low (28%), and its 0/−1 levels 0.13 eV too high (12%). On SiC those of a C adatom over a second-layer C, which may not be the measured centre, were 2.01 eV too high (62%). Against 46 measured levels of main-group defects in bulk crystals, placed in the middle of such stacks' channels, HSE06 gave a value for 43, and was 0.13 eV off on average (7% of the gap). That missed our marks, but beat predicting no change between like cases. Against 24 measured levels of transition metals placed likewise, HSE06 was 0.18 eV off on average (13% of the gap). That passed our check. Against 9 measured levels in insulators, which are less surely assigned, HSE06 gave a value for 7, and was 0.54 eV off on average (8% of the insulator's calculated gap), mostly too low. That missed our marks, but beat predicting no change between like cases. Against 36 measured valence offsets at insulators, HSE06 was 0.73 eV off on average (36% of their size), mostly too low. That missed our marks, but beat predicting no change between like cases. HSE06's isotropic hyperfine couplings were a median of 22% from 9 measured ones. That missed our marks, but beat predicting no change between like cases. On SiO₂ on strained Si₀.₇₅Ge₀.₂₅(001): The disorder of so small a cell leaves a built-in field of about 0.5 V/nm in the film, in HSE06, which shifts its levels with depth. The alloy's order has two planes of pure Si and two of half Ge in turn, which a trend with depth will follow. The three planes beside interface 2 have no Ge."], "members": [{"member": "0.4 Å into the amorphous SiO₂ from interface 1, strained Si₀.₇₅Ge₀.₂₅(001) under SiO₂ (at O203, which was bonded to two Si)", "HSE06": 7.62, "HISS": 7.78, "r²SCAN": 8.22}, {"member": "2.7 Å into the amorphous SiO₂ from interface 1, strained Si₀.₇₅Ge₀.₂₅(001) under SiO₂ (at O204, which was bonded to two Si)", "note": "A cell of twice the area moves HSE06's energy of charge +2 by +0.18 eV, so the values aren't converged to better than that.", "HSE06": 9.03, "HISS": 9.4, "r²SCAN": 9.53}], "agreement": {"margin": 0.05, "all methods": {"on_each_member's_sign": {"agree": 2, "disagree": 0}, "on_each_pair's_order": {"agree": 1, "disagree": 0}}, "HISS against HSE06": {"on_each_member's_sign": {"agree": 2, "disagree": 0}, "on_each_pair's_order": {"agree": 1, "disagree": 0}, "mean_difference": 0.265, "mean_absolute_difference_as_percent_of_the_mean_size": 3.2, "mean_absolute_difference_in_changes_between_members_as_percent_of_their_mean_size": 14.9}, "r²SCAN against HSE06": {"on_each_member's_sign": {"agree": 2, "disagree": 0}, "on_each_pair's_order": {"agree": 1, "disagree": 0}, "mean_difference": 0.55, "mean_absolute_difference_as_percent_of_the_mean_size": 6.6, "mean_absolute_difference_in_changes_between_members_as_percent_of_their_mean_size": 7.1}}}, {"quantity": "the formation energy of charge +1, in eV, with atoms exchanged with their elements and the Fermi level at the valence edge of Si₀.₇₅Ge₀.₂₅", "methods_and_checks": ["Plane-wave PAW DFT, with waves that fade out about a cutoff of 510 eV and end at 561, the one k-point (¼, ¼, ¼) and 0.01 eV of Gaussian smearing. The meta-GGA r²SCAN and the screened hybrid HSE06 each relaxed all the atoms, at a fixed lattice. Each cell is a periodic stack of 200 to 350 atoms or so, and a charge's images are corrected for in a model of layered dielectrics. Each charge has the lowest form that a search found near that site with the charge kept at the defect. Where a level lies outside the stack's gap, one of its charges is only metastable, and may lie several eV over a form that gives its carrier to the bands. A layer's band edges are calculated apart, in the same functional on a k-mesh, and lined up by the potential at its inner atoms. They are the bulk material's, and lack a thin layer's confinement, though a monolayer's are those of the lone sheet. A crystal's have r²SCAN's shift from spin–orbit coupling, which nothing else has, and a glass's lie in the tails of its bands. Against 10 measured levels of dangling bonds at Si and SiC under SiO₂, HSE06 was 0.58 eV off on average (28% of the gap). That failed our check, as it did no better between like cases than predicting no change. On Si its +1/0 levels were on average 0.31 eV too low (28%), and its 0/−1 levels 0.13 eV too high (12%). On SiC those of a C adatom over a second-layer C, which may not be the measured centre, were 2.01 eV too high (62%). Against 46 measured levels of main-group defects in bulk crystals, placed in the middle of such stacks' channels, HSE06 gave a value for 43, and was 0.13 eV off on average (7% of the gap). That missed our marks, but beat predicting no change between like cases. Against 24 measured levels of transition metals placed likewise, HSE06 was 0.18 eV off on average (13% of the gap). That passed our check. Against 9 measured levels in insulators, which are less surely assigned, HSE06 gave a value for 7, and was 0.54 eV off on average (8% of the insulator's calculated gap), mostly too low. That missed our marks, but beat predicting no change between like cases. Against 36 measured valence offsets at insulators, HSE06 was 0.73 eV off on average (36% of their size), mostly too low. That missed our marks, but beat predicting no change between like cases. HSE06's isotropic hyperfine couplings were a median of 22% from 9 measured ones. That missed our marks, but beat predicting no change between like cases. On SiO₂ on strained Si₀.₇₅Ge₀.₂₅(001): The disorder of so small a cell leaves a built-in field of about 0.5 V/nm in the film, in HSE06, which shifts its levels with depth. The alloy's order has two planes of pure Si and two of half Ge in turn, which a trend with depth will follow. The three planes beside interface 2 have no Ge."], "members": [{"member": "0.4 Å into the amorphous SiO₂ from interface 1, strained Si₀.₇₅Ge₀.₂₅(001) under SiO₂ (at O203, which was bonded to two Si)", "HSE06": 7.59, "HISS": 7.85, "r²SCAN": 7.93}, {"member": "2.7 Å into the amorphous SiO₂ from interface 1, strained Si₀.₇₅Ge₀.₂₅(001) under SiO₂ (at O204, which was bonded to two Si)", "note": "A cell of twice the area moves HSE06's energy of charge +2 by +0.18 eV, so the values aren't converged to better than that.", "HSE06": 8.47, "HISS": 8.95, "r²SCAN": 8.7}], "agreement": {"margin": 0.05, "all methods": {"on_each_member's_sign": {"agree": 2, "disagree": 0}, "on_each_pair's_order": {"agree": 1, "disagree": 0}}, "HISS against HSE06": {"on_each_member's_sign": {"agree": 2, "disagree": 0}, "on_each_pair's_order": {"agree": 1, "disagree": 0}, "mean_difference": 0.37, "mean_absolute_difference_as_percent_of_the_mean_size": 4.6, "mean_absolute_difference_in_changes_between_members_as_percent_of_their_mean_size": 25.0}, "r²SCAN against HSE06": {"on_each_member's_sign": {"agree": 2, "disagree": 0}, "on_each_pair's_order": {"agree": 1, "disagree": 0}, "mean_difference": 0.285, "mean_absolute_difference_as_percent_of_the_mean_size": 3.5, "mean_absolute_difference_in_changes_between_members_as_percent_of_their_mean_size": 12.5}}}]}